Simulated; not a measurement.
{"formula": "SrEuSi", "space_group": "Pnma", "property": "Mössbauer parameters", "of": {"nucleus": "151Eu"}, "method": {"name": "r²SCAN", "program": "dft", "known_error": "In our tests its isomer shifts missed 26 measured ones by 1.3 mm/s on average, of a range of 14."}, "notes": ["The parameters are for atoms at rest. Velocities are for the γ ray of 21.54 keV. The coupling is eQVzz, for the ground level's tabulated quadrupole moment Q of +903 mb (Stone, IAEA, INDC(NDS)-0833, 2021).", "The isomer shift is against EuF₃, from the density at the nucleus by a straight line that is fitted to the measured shifts of 26 sites. It spreads the shifts of Eu(II) about half as widely again as they are measured. For Eu(III) it has held only in oxides and a fluoride. Beside Cl and Br, r²SCAN left that ion partly divalent, and its shift 4 mm/s too low. We haven't compared this nucleus's calculated couplings with measured ones.", "Spin–orbit coupling is left out, which can move the gradients at and beside Eu. In our tests it moved some heavy elements' by next to nothing, and Bi's in Bi₂Se₃ by over half.", "The gradients are those of the magnetic state, whose order, uneven filling of the orbitals or slight distortion can give a site a gradient or an asymmetry that the structure's symmetry forbids.", "The remaining notes are on the crystal's structure and ground state.", "r²SCAN puts Eu's filled 4f levels too high, which narrows the gap of a compound of divalent Eu or closes it, and its volume can be 5% too small.", "r²SCAN can choose the wrong magnetic order, or give one to a crystal that really has none."], "caution": "The crystal's structure or ground state is in some doubt; see the notes after the results.", "structure": {"cell": {"a": 8.105, "b": 4.984, "c": 9.356}, "sites": [["Sr", "4c", 0.0236, 0.25, 0.1761], ["Eu", "4c", 0.1453, 0.25, 0.5751], ["Si", "4c", 0.261, 0.25, 0.8916]], "relaxed_in": "r²SCAN", "starting_structure": "a calculated one from the Alexandria database"}, "values": {"sites": {"Eu": {"isomer_shift_mm_per_s": -7.3, "quadrupole_coupling_mm_per_s": 6.78, "Vzz_1e21_V_per_m2": 5.39, "asymmetry": 0.27, "Vzz_axis": "along a (towards a neighbouring Si)"}}}, "ground_state": {"method": "r²SCAN", "program": "dft", "energy_above_hull_meV_per_atom": 0, "magnetic_order": "antiferromagnetic"}, "notes_on_the_results": {"notes": ["No hyperfine field is given, since in our tests at Eu and Gd its contact part was 3 to 8 times the whole measured field.", "The remaining notes are on the crystal's structure and ground state.", "In r²SCAN, a gap as narrow as this crystal's is often half the real one, or less."]}, "run_times": {"this_property": ["r²SCAN single point with electric field gradients, 2 runs (12 atoms, spin-polarised): 28 s (240 k-points) and 2.1 min (540 k-points) on 16 vCPUs."]}}